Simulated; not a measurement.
{"formula": "Sr2NF", "space_group": "Fd-3m", "property": "shifts of the vibrations at Γ with pressure", "method": {"name": "harmonic modes at Γ, from force constants by perturbation theory in r²SCAN, in cells with 2% less and more volume, with the shape and atoms relaxed", "program": "The DFT code, with our own scripts for the modes and their slopes", "known_error": "In our tests on 14 insulators without moments, half of 62 measured slopes, all under 10 cm⁻¹ per GPa, were met within 0.4, and nine in ten within 1.1."}, "notes": ["A Grüneisen parameter is −d ln ν/d ln V, and a slope is that times the frequency over the bulk modulus, both at zero pressure and 0 K.", "In our tests, two codes' Grüneisen parameters differed by up to 0.15 for lines above 170 cm⁻¹, and mostly by up to 0.4 for those from 90 to 150, and none under 90 was compared. For a line near 90 cm⁻¹ that pressure softens fast, they were −5.9 and −4.4.", "Polar modes are taken at their transverse frequencies.", "The remaining notes are on the crystal's structure and ground state.", "The gap in r²SCAN is typically 20 to 30% too narrow, by our tests."], "values": {"highest_mode_slope_cm-1_per_GPa": 6.5, "highest_mode_gruneisen_parameter": 0.87, "least_gruneisen_parameter_of_modes_from_50_cm-1": 0.16, "modes": [{"frequency_cm-1": 98, "symmetry": "T1g", "allowed_in": "neither Raman nor infrared", "gruneisen_parameter": 1.9, "slope_cm-1_per_GPa": 3.0, "kinetic_energy_and_motion": "Sr 100%"}, {"frequency_cm-1": 102, "symmetry": "T2u", "allowed_in": "neither Raman nor infrared", "gruneisen_parameter": 0.9, "slope_cm-1_per_GPa": 1.6, "kinetic_energy_and_motion": "Sr 94%"}, {"frequency_cm-1": 105, "symmetry": "T1u", "allowed_in": "infrared", "gruneisen_parameter": 5.3, "slope_cm-1_per_GPa": 8.9, "kinetic_energy_and_motion": "F 94%"}, {"frequency_cm-1": 108, "symmetry": "Eg", "allowed_in": "Raman", "gruneisen_parameter": 1.5, "slope_cm-1_per_GPa": 2.6, "kinetic_energy_and_motion": "Sr 100%"}, {"frequency_cm-1": 117, "symmetry": "T2g", "allowed_in": "Raman", "gruneisen_parameter": 1.4, "slope_cm-1_per_GPa": 2.7, "kinetic_energy_and_motion": "Sr 100%"}, {"frequency_cm-1": 129, "symmetry": "T1u", "allowed_in": "infrared", "gruneisen_parameter": 0.7, "slope_cm-1_per_GPa": 1.4, "kinetic_energy_and_motion": "Sr 95%"}, {"frequency_cm-1": 149, "symmetry": "A2u", "allowed_in": "neither Raman nor infrared", "gruneisen_parameter": 3.5, "slope_cm-1_per_GPa": 8.4, "kinetic_energy_and_motion": "F 79%, Sr 20%"}, {"frequency_cm-1": 155, "symmetry": "Eu", "allowed_in": "neither Raman nor infrared", "gruneisen_parameter": 3.7, "slope_cm-1_per_GPa": 9.3, "kinetic_energy_and_motion": "F 53%, Sr 47%"}, {"frequency_cm-1": 160, "symmetry": "T1u", "allowed_in": "infrared", "gruneisen_parameter": 3.5, "slope_cm-1_per_GPa": 8.9, "kinetic_energy_and_motion": "F 85%"}, {"frequency_cm-1": 167, "symmetry": "T2u", "allowed_in": "neither Raman nor infrared", "gruneisen_parameter": 2.7, "slope_cm-1_per_GPa": 7.3, "kinetic_energy_and_motion": "F 98%"}, {"frequency_cm-1": 194, "symmetry": "Eu", "allowed_in": "neither Raman nor infrared", "gruneisen_parameter": 1.26, "slope_cm-1_per_GPa": 3.9, "kinetic_energy_and_motion": "Sr 51%, F 46%"}, {"frequency_cm-1": 205, "symmetry": "A2u", "allowed_in": "neither Raman nor infrared", "gruneisen_parameter": 0.16, "slope_cm-1_per_GPa": 0.5, "kinetic_energy_and_motion": "Sr 80%, F 19%"}, {"frequency_cm-1": 212, "symmetry": "T2g", "allowed_in": "Raman", "gruneisen_parameter": 0.88, "slope_cm-1_per_GPa": 3.0, "kinetic_energy_and_motion": "Sr 100%"}, {"frequency_cm-1": 219, "symmetry": "A1g", "allowed_in": "Raman", "gruneisen_parameter": 0.79, "slope_cm-1_per_GPa": 2.8, "kinetic_energy_and_motion": "Sr 100%"}, {"frequency_cm-1": 268, "symmetry": "T2u", "allowed_in": "neither Raman nor infrared", "gruneisen_parameter": 1.37, "slope_cm-1_per_GPa": 5.9, "kinetic_energy_and_motion": "N 92%; stretches Sr–N"}, {"frequency_cm-1": 286, "symmetry": "T1u", "allowed_in": "infrared", "gruneisen_parameter": 1.39, "slope_cm-1_per_GPa": 6.4, "kinetic_energy_and_motion": "N 93%; stretches Sr–N"}, {"frequency_cm-1": 324, "symmetry": "Eu", "allowed_in": "neither Raman nor infrared", "gruneisen_parameter": 0.73, "slope_cm-1_per_GPa": 3.8, "kinetic_energy_and_motion": "N 97%; stretches Sr–N"}, {"frequency_cm-1": 442, "symmetry": "T1u", "allowed_in": "infrared", "gruneisen_parameter": 0.94, "slope_cm-1_per_GPa": 6.7, "kinetic_energy_and_motion": "N 93%; stretches Sr–N"}, {"frequency_cm-1": 466, "symmetry": "A2u", "allowed_in": "neither Raman nor infrared", "gruneisen_parameter": 0.87, "slope_cm-1_per_GPa": 6.5, "kinetic_energy_and_motion": "N 98%; stretches Sr–N"}], "bulk_modulus_GPa": 62}, "structure": {"origin_choice": 2, "cell": {"a": 10.644}, "sites": [["Sr", "32e", 0.2411, 0.2411, 0.2411], ["N", "16c", 0, 0, 0], ["F", "16d", 0.5, 0.5, 0.5]], "relaxed_in": "r²SCAN", "starting_structure": "a calculated one from the Open Quantum Materials Database"}, "ground_state": {"method": "r²SCAN", "program": "dft", "energy_above_hull_meV_per_atom": 0, "magnetic_order": "none"}, "notes_on_the_results": {"notes": ["A separate calculation of its harmonic spectrum, by frozen waves, found no imaginary mode at its own wavevectors."]}, "run_times": {"this_property": ["r²SCAN relaxation in a fixed cell, 3 runs (16 atoms, 5×5×5 k-mesh): from 7 s (1 step) to 10 s (3 steps) on 16 vCPUs (AMD EPYC), summing to 24 s.", "r²SCAN DFPT Γ-point phonons with their ground state, 3 runs (16 atoms, 4×4×4 k-mesh): 17 to 20 s each on 16 vCPUs (AMD EPYC), summing to 55 s.", "Together these used 21 vCPU-minutes."]}}